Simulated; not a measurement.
{"formula": "Na4TiSe4", "space_group": "C2/c", "property": "electric field gradients and quadrupole couplings", "method": {"name": "r²SCAN+rVV10", "program": "dft", "known_error": "In our tests on 74 crystals, 83 quadrupole couplings of various elements lay typically 10% from the measured ones, and within 25% four times in five, though small ones can be far off."}, "notes": ["The gradients are for atoms at rest. Vzz is the tensor's principal value of largest size. A coupling is the size of eQVzz/h, for the isotope's tabulated quadrupole moment Q (Stone, IAEA, INDC(NDS)-0833, 2021). A site's number counts its element's sites in the structure's order.", "The remaining notes are on the crystal's structure and ground state.", "The gap in r²SCAN+rVV10 is typically 20 to 30% too narrow, by our tests."], "caution": "Some of these results are doubtful; see the notes after them.", "structure": {"cell": {"a": 27.911, "b": 7.241, "c": 21.334, "beta": 123.98}, "sites": [["Na", "8f", 0.0386, 0.0746, 0.2132], ["Na", "8f", 0.0501, 0.1945, 0.5058], ["Na", "8f", 0.0729, 0.461, 0.7774], ["Na", "8f", 0.1518, 0.2229, 0.4364], ["Na", "8f", 0.1524, 0.4773, 0.1715], ["Na", "8f", 0.1668, 0.0122, 0.6884], ["Na", "8f", 0.1718, 0.2872, 0.0244], ["Na", "8f", 0.1847, 0.1261, 0.8658], ["Ti", "8f", 0.0286, 0.3048, 0.9053], ["Ti", "8f", 0.2398, 0.4135, 0.3706], ["Se", "8f", 0.0354, 0.3853, 0.3718], ["Se", "8f", 0.0715, 0.2321, 0.6627], ["Se", "8f", 0.0713, 0.2458, 0.0358], ["Se", "8f", 0.0777, 0.1208, 0.8636], ["Se", "8f", 0.1514, 0.2435, 0.2876], ["Se", "8f", 0.1773, 0.2706, 0.5863], ["Se", "8f", 0.2379, 0.4843, 0.974], ["Se", "8f", 0.2445, 0.3116, 0.8105]], "relaxed_in": "r²SCAN+rVV10", "starting_structure": "a calculated one from the Materials Project"}, "values": {"sites": {"Na1": {"Vzz_1e21_V_per_m2": 0.77, "asymmetry": 0.3, "Vzz_axis": "at 58° to its shortest bond (to Se)", "isotope": "23Na", "quadrupole_coupling_size_MHz": 1.94, "highest_NQR_line_MHz": 0.984}, "Na2": {"Vzz_1e21_V_per_m2": 0.74, "asymmetry": 0.26, "Vzz_axis": "at 86° to its shortest bond (to Se)", "isotope": "23Na", "quadrupole_coupling_size_MHz": 1.86, "highest_NQR_line_MHz": 0.942}, "Na3": {"Vzz_1e21_V_per_m2": 0.83, "asymmetry": 0.55, "Vzz_axis": "at 87° to its shortest bond (to Se)", "isotope": "23Na", "quadrupole_coupling_size_MHz": 2.09, "highest_NQR_line_MHz": 1.1}, "Na4": {"Vzz_1e21_V_per_m2": 0.42, "asymmetry": 0.57, "Vzz_axis": "at 88° to its shortest bond (to Se)", "isotope": "23Na", "quadrupole_coupling_size_MHz": 1.05, "highest_NQR_line_MHz": 0.552}, "Na5": {"Vzz_1e21_V_per_m2": 0.57, "asymmetry": 0.27, "Vzz_axis": "towards a neighbouring Se", "isotope": "23Na", "quadrupole_coupling_size_MHz": 1.44, "highest_NQR_line_MHz": 0.728}, "Na6": {"Vzz_1e21_V_per_m2": 0.94, "asymmetry": 0.53, "Vzz_axis": "at 87° to its shortest bond (to Se)", "isotope": "23Na", "quadrupole_coupling_size_MHz": 2.37, "highest_NQR_line_MHz": 1.24}, "Na7": {"Vzz_1e21_V_per_m2": 0.62, "asymmetry": 0.91, "Vzz_axis": "at 90° to its shortest bond (to Se)", "isotope": "23Na", "quadrupole_coupling_size_MHz": 1.57, "highest_NQR_line_MHz": 0.886}, "Na8": {"Vzz_1e21_V_per_m2": 0.71, "asymmetry": 0.81, "Vzz_axis": "at 88° to its shortest bond (to Se)", "isotope": "23Na", "quadrupole_coupling_size_MHz": 1.79, "highest_NQR_line_MHz": 0.985}, "Ti1": {"Vzz_1e21_V_per_m2": -1.76, "asymmetry": 0.99, "isotope": "49Ti", "quadrupole_coupling_size_MHz": 10.5, "highest_NQR_line_MHz": 2.02}, "Ti2": {"Vzz_1e21_V_per_m2": -0.74, "asymmetry": 0.96, "isotope": "49Ti", "quadrupole_coupling_size_MHz": 4.44, "highest_NQR_line_MHz": 0.857}, "Se1": {"Vzz_1e21_V_per_m2": 2.3, "asymmetry": 0.68}, "Se2": {"Vzz_1e21_V_per_m2": -1.64, "asymmetry": 0.64}, "Se3": {"Vzz_1e21_V_per_m2": 1.94, "asymmetry": 0.68}, "Se4": {"Vzz_1e21_V_per_m2": -3.6, "asymmetry": 0.34}, "Se5": {"Vzz_1e21_V_per_m2": -0.96, "asymmetry": 1.0}, "Se6": {"Vzz_1e21_V_per_m2": 1.97, "asymmetry": 0.93}, "Se7": {"Vzz_1e21_V_per_m2": 2.23, "asymmetry": 0.62}, "Se8": {"Vzz_1e21_V_per_m2": -2.24, "asymmetry": 0.76}}}, "ground_state": {"method": "r²SCAN+rVV10", "program": "dft", "energy_above_hull_meV_per_atom": 0, "magnetic_order": "none"}, "notes_on_the_results": {"notes": ["Where the asymmetry is near 1, Vzz's sign and axis say little."]}, "run_times": {"this_property": ["r²SCAN+rVV10 single point with electric field gradients (72 atoms, 30 k-points): 2.4 min on 16 vCPUs (Intel Xeon)."]}}